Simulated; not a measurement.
{"formula": "Sr2EuMoO6", "space_group": "P2_1/c", "property": "magnetic moments under pressure", "method": {"name": "r²SCAN, from cells of slightly less and more volume with the shape and atoms relaxed, at 0 K", "program": "dft", "known_error": "In our tests of r²SCAN on three strongly magnetic metals, the net moment's fall with pressure was within 12% of the measured one in two of them, but three times too small in YFe₂, and in 29 crystals whose d ln m/d ln V was 1 or more, another meta-GGA found no magnetic order in half, and typically differed by a factor of two in the rest."}, "notes": ["The remaining notes are on the crystal's structure and ground state.", "r²SCAN can make the volume of a compound of divalent Eu 5% too small. It also binds trivalent Eu too weakly, by about 0.6 eV for each Eu atom beyond its usual error, in our test against measurement.", "r²SCAN can choose the wrong magnetic order in a metal."], "caution": "The crystal's structure or ground state is in some doubt; see the notes after the results.", "values": {"log_moment_slope_with_log_volume": 0.04, "hydrostatic_bulk_modulus_GPa": 128}, "structure": {"cell": {"a": 5.817, "b": 5.959, "c": 10.091, "beta": 124.82}, "sites": [["Sr", "4e", 0.261, 0.0464, 0.749], ["Eu", "2a", 0, 0, 0], ["Mo", "2d", 0.5, 0, 0.5], ["O", "4e", 0.1851, 0.0317, 0.2757], ["O", "4e", 0.2749, 0.6845, 0.0444], ["O", "4e", 0.3739, 0.2309, 0.0526]], "relaxed_in": "r²SCAN", "starting_structure": "a calculated one from the Open Quantum Materials Database"}, "ground_state": {"method": "r²SCAN", "program": "dft", "energy_above_hull_meV_per_atom": 0, "magnetic_order": "ferromagnetic"}, "notes_on_the_results": {"notes": ["With 2% less and more volume (steps of 0.02 in ln V), and the shape and atoms relaxed, in the same magnetic order, the pressure changes by +2.70 and −2.43 GPa, which is a bulk modulus of 128 GPa. Each 1% of volume changes a by 0.31%, b by 0.35% and c by 0.32%, and the angles too.", "The integral of the spin density's size, which is 0.73 μB per atom, changes by −0.06% when squeezed and by +0.08% when stretched, so d ln m/d ln V is 0.04. The net moment doesn't change.", "The remaining notes are on the crystal's structure and ground state.", "Its Eu has a moment of about 6 μB, which marks it as trivalent, or nearly so. The real trivalent ion has no moment in its ground state, since its orbital moment, which is left out here, cancels its spin. r²SCAN also puts its one empty majority-spin 4f level at or just above the Fermi level, which closes any real gap or makes it far too narrow.", "r²SCAN puts europium's filled 4f states too high, which often closes a gap, and then makes its magnetic order unreliable. In that functional the crystal's electrons nearly fill whole bands, so the real one may well be a semiconductor."]}, "run_times": {"this_property": ["r²SCAN relaxation in a fixed cell, 9 runs (20 atoms, 300 k-points, spin-polarised): from 69 s to 2.7 min (both of those: 4 steps) on 16 vCPUs (AMD EPYC), summing to 19 min."]}}